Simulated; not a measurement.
{"formula": "RbLi2(OH)3", "space_group": "P2_1/m", "property": "relaxed structure and formation energy", "method": {"name": "r²SCAN", "program": "dft", "known_error": "On oxides and halides in our tests, it missed measured formation enthalpies by 0.07 eV per atom and volumes by 1% on average. Its competing phases and elements may have used any of our builds. Put on one zero, their energies agreed within 0.13 meV per atom in nine of ten, but about one magnetic run in fifty ended in another state."}, "notes": ["A learned potential took the relaxation's first steps, and DFT finished it. No distortion of lower symmetry was looked for, except any that an order of spins or orbitals brings, so the crystal may be unstable against one.", "The hull is built from a list of measured and predicted phases of these elements, in the same method. Most of those were relaxed by a learned potential and then loosely by DFT, which in a few left the potential's cell as it was.", "The formation energy leaves out zero-point energy, which matters with so much hydrogen.", "A label such as O1 counts that element's sites, in the structure's order.", "The formation energy is relative to bcc Rb, bcc Li, O₂ molecules and H₂ molecules.", "Our list of phases has no other structure of this formula, so none was compared.", "The gap in r²SCAN is typically 20 to 30% too narrow, by our tests."], "values": {"formation_energy_eV_per_atom": -1.593, "energy_above_hull_meV_per_atom": 0, "cohesive_energy_eV_per_atom": 3.75, "band_gap_eV": 5.34, "gap_is_direct": true, "least_direct_gap_eV": 5.34, "density_g_per_cm3": 2.75, "volume_Å3_per_atom": 10.08, "magnetic_order": "none", "dimensions_of_bonding": 3, "is_polar": false, "nearest_neighbours_Å": {"O–H": 0.96, "Li–O": 1.91, "Rb–O": 2.88}, "neighbours": {"Rb": "10 O at 2.88 to 3.29 Å [1 more O at 3.45 Å]", "Li": "4 O at 1.91 to 2.04 Å [LiO₄, with angles of 96 to 128°]", "O1 and O3": "1 H at 0.96 to 0.97 Å, 2 Li at 1.91 to 1.93 Å (Li–O–Li 83 to 87°) and 4 Rb at 2.88 to 3.27 Å", "O2": "1 H at 0.97 Å, 4 Li (2 at 1.99 and 2 at 2.04 Å) and 2 Rb at 3.29 Å", "H1": "1 O at 0.96 Å, facing 1 O at 2.31 Å (O–H···O 159°)", "H2 and H3": "1 O at 0.97 Å, facing 1 O at 2.02 to 2.18 Å (O–H···O 168 to 177°)"}, "shortest_distances_of_other_pairs_Å": {"Li–Li": 2.53, "Rb–Li": 3.19}, "lowest_mixture_of_other_formulas": [{"formula": "LiOH", "space_group": "P4_2/mbc", "share_of_atoms": 0.667, "formation_energy_eV_per_atom": -1.644, "structure_is_from": "our own calculations"}, {"formula": "RbOH", "space_group": "Cmc2_1", "share_of_atoms": 0.333, "formation_energy_eV_per_atom": -1.408, "structure_is_from": "the Materials Project"}], "energy_above_that_mixture_meV_per_atom": -28}, "structure": {"cell": {"a": 5.885, "b": 5.179, "c": 6.115, "beta": 103.21}, "sites": [["Rb", "2e", 0.1582, 0.25, 0.2776], ["Li", "4f", 0.3486, 0.0042, 0.8163], ["O", "2e", 0.099, 0.25, 0.7961], ["O", "2e", 0.6106, 0.25, 0.923], ["O", "2e", 0.6824, 0.25, 0.4149], ["H", "2e", 0.6198, 0.25, 0.547], ["H", "2e", 0.7636, 0.25, 0.8896], ["H", "2e", 0.9788, 0.25, 0.6581]], "relaxed_in": "r²SCAN", "before_relaxation": {"source": "a guess, made by putting other elements into another crystal's structure, and relaxing or resizing it with learned potentials", "space_group": "P2_1/m", "cell": {"a": 5.932, "b": 5.155, "c": 6.103, "beta": 103.86}, "sites": [["Rb", "2e", 0.1567, 0.25, 0.2814], ["Li", "4f", 0.3491, 0.0038, 0.8152], ["O", "2e", 0.1008, 0.25, 0.794], ["O", "2e", 0.6113, 0.25, 0.9243], ["O", "2e", 0.6815, 0.25, 0.4194], ["H", "2e", 0.6189, 0.25, 0.5511], ["H", "2e", 0.7627, 0.25, 0.8907], ["H", "2e", 0.9769, 0.25, 0.6575]]}}, "notes_on_the_results": {"notes": ["Through its 4 O, Li shares edges with 3 Li, and corners with 2 Li (Li–O–Li 128°). That count leaves out Rb.", "The relaxed crystal is itself among the listed phases, one built by analogy with a form of CsLi₂O₃H₃.", "No moments survive from a start with parallel spins.", "The band gap is direct, at Γ."]}, "run_times": {"relaxation_and_ground_state": ["The learned potential PET-MAD, first guess at the structure, which DFT may not use (18 atoms): 10 s on 4 vCPUs (Intel Xeon).", "r²SCAN single point (18 atoms, 54 k-points, spin-polarised): 14 s on 4 vCPUs (Intel Xeon).", "r²SCAN single point (18 atoms, 224 k-points): 8 s on 16 vCPUs (Intel Xeon).", "r²SCAN relaxation (18 atoms, 54 k-points, 6 steps): 9 s on 16 vCPUs (Intel Xeon).", "r²SCAN single point with band energies (18 atoms, 54 k-points, bands at 126 k-points): 9 s on 16 vCPUs (Intel Xeon).", "r²SCAN single point with band energies (18 atoms, 54 k-points, bands at 5 k-points): 10 s on 4 vCPUs (Intel Xeon).", "Together these used 9.2 vCPU-minutes."]}}